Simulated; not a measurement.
{"property": "adsorption energy", "adsorbate": "HNEt2", "adsorbate_name": "diethylamine", "adsorbate_formula": "C4H11N", "surface": "bare cubic TaN(100), distorted", "series": ["Adsorption of the secondary amines on bare cubic TaN(100), distorted, changing the alkyl groups"], "definition": "The energy of the slab with one adsorbate, less those of the relaxed clean slab and the free adsorbate, so that a negative one means binding. It has no zero-point, thermal or spin–orbit term.", "method": "Plane-wave PAW DFT, with a dipole correction and Gaussian smearing of 0.2 eV, extrapolated to none. r²SCAN+rVV10 relaxed the slabs at a cutoff of 570 eV with a Γ-centred 3×3 mesh. rev-vdW-DF2 and vdW-DF2 each relaxed the lowest structure and its references again, with no search of its own (so a looser form may be lower in it) and with the slab scaled to its own lattice, at 510 eV (570 for vdW-DF2). The free adsorbate is in a box, at Γ with 0.01 eV of smearing, relaxed from a conformer that the learned potential OrbMol chose. The DFT code's cutoffs are the middle of a smooth edge, and its single points have its search for lower electronic states. The slab's runs have no spin.", "slab": "The slab was cut from the bulk crystal, with 3 atomic layers. The lowest is held at the bulk's places. The best arrangements from annealing with the learned potential PET-MAD-S were at most 0.01 eV lower in DFT. Its cell has 48 Ta and 48 N, and one adsorbate on one side, which is 0.65 per nm².", "search": "The learned potential PET-MAD with D3 and another learned potential proposed poses from 240 starts and 48 further moves. DFT took a few steps in 10 trials, and went on to relax 4. The search was for the whole molecule, and didn't look for its reactions, whose products may lie much lower. Starts were put in contact, so a barrier may lie between the gas and a structure here.", "known_errors": "Against 5 measured energies of small molecules on RuO₂, IrO₂ and TiN, r²SCAN+rVV10 failed our check. It missed them by 0.47 eV on average (41% of their mean), mostly binding too strongly. The other methods' errors in the energies were 31% in rev-vdW-DF2, 17% in vdW-DF2 and 36% in RPBE. Against the RPA on its own structures, on Cu, Ru, Mo and TiN, r²SCAN+rVV10 bound molecules more strongly by 0.42 eV on average (44%, in 38 cases), and atoms and radicals by 0.45 eV (12%, in 17). rev-vdW-DF2 did so by 21% and 13%. In 70 random cases, two searches that were at least as thorough as this one differed by over 0.05 eV in five (by up to 1.2 eV, or about 50%), and in a sixth only one of them found a minimum with the molecule whole. So a lower structure is missed in a few per cent or more. In 25 cases, 1.3 to 2 times the area moved the energy by 0.02 eV on average (1%), and 0.19 at most. On ten metallic faces two more held layers moved CO's and O's energies by 0.06 eV on average (2%), and by 0.13 at most. ", "notes": ["Real cubic TaN has vacancies. This perfect, thin slab distorts, which lifts one top N in four and lowers the energy by about 0.17 eV for each top Ta. That pattern is this cell's, not a measured one, and an adsorbate can change it.", "The energies here count from a higher, metastable form."], "adsorption_energy_eV": {"r²SCAN+rVV10": -1.6, "rev-vdW-DF2": -1.42, "vdW-DF2": -1.22}, "agreement": "The 3 functionals agree on the sign. They span 0.38 eV, or 24% of r²SCAN+rVV10's value.", "log10_of_the_desorption_rate_per_s": {"about": "Only an estimate, which takes the binding energy for the barrier. Its prefactor of 1e16 per second is assumed, and could be off by two or three powers of ten. Each 0.1 eV of error in the energy is about another, and r²SCAN+rVV10 mostly binds too strongly, so the true rate is probably higher, and may lie outside the range. A reaction may come first.", "150 °C": {"r²SCAN+rVV10": -3, "range_over_the_functionals": [-3, 1]}, "300 °C": {"r²SCAN+rVV10": 2, "range_over_the_functionals": [2, 5]}}, "in_r²SCAN+rVV10": {"geometry": {"about": "A bond here is a distance within 0.4 Å of the sum of two covalent radii, or 0.3 Å with H.", "binding": "Its N is bonded to 1 Ta of the surface.", "bonds_to_the_surface": {"adsorbate N (which had bonds to 2 C and 1 H) to surface Ta (which had 5 N among its neighbours)": {"ang": [2.37], "bond_index_ICOBI": [0.39]}}, "height_of_its_lowest_N_over_the_outermost_N_ang": 1.74, "its_most_changed_bonds_free_and_adsorbed_ang": {"C–N": [[1.455, 1.489], [1.455, 1.485]], "C–H": [[1.105, 1.09], [1.105, 1.094], [1.09, 1.099], [1.093, 1.09]]}, "angles_free_and_adsorbed_deg": {"at its bonded N": [[109.0, 109.0, 113.2], [105.8, 107.2, 112.5]]}, "largest_move_in_the_slab_but_for_H_ang": {"Ta": 0.11}, "shortest_distance_to_its_periodic_images_ang": 7.98}, "parts_of_the_energy_eV": {"straining_the_slab": 0.14, "straining_the_adsorbate": 0.16, "joining_the_two_in_those_shapes": -1.9}, "rVV10's_term_within_the_whole_eV": -0.51, "bader_charges_e": {"net_on_the_adsorbate's_atoms": 0.01, "at_its_closest_bonds_before_and_after": {"adsorbate N (which had bonds to 2 C and 1 H)": [-1.04, -1.09], "surface Ta (which had 5 N among its neighbours)": [1.81, 1.92]}}, "dipole_of_the_free_adsorbate_debye": 0.85, "work_function_clean_and_covered_eV": [3.35, 2.71], "d_band_centre_of_the_clean_site_from_the_fermi_level_eV": {"Ta": 0.54}, "other_relaxed_structures": [{"binding": "Its N is bonded to 1 Ta of the surface.", "closest_bonds": ["adsorbate N (which had bonds to 2 C and 1 H) to surface Ta (which had 5 N among its neighbours), 2.35 Å"], "energy_from_the_same_zero_eV": -1.57}, {"binding": "Its N is bonded to 1 Ta of the surface.", "closest_bonds": ["adsorbate N (which had bonds to 2 C and 1 H) to surface Ta (which had 5 N among its neighbours), 2.34 Å"], "energy_from_the_same_zero_eV": -1.53}], "structure": {"about": "In Å, from the slab's nearest atom, with z along the outward normal.", "cell_ang": [[12.409, 0.0, 0.0], [0.0, 12.409, 0.0], [0.0, 0.0, 26.0]], "adsorbate": ["C -1.60 -3.93 2.60", "C -0.86 -2.61 2.53", "N -1.61 -1.56 1.79", "C -2.96 -1.30 2.36", "C -2.96 -0.95 3.84", "H -2.08 -4.16 1.64", "H -0.91 -4.74 2.85", "H -2.41 -3.92 3.34", "H -0.64 -2.25 3.54", "H 0.09 -2.73 2.01", "H -1.07 -0.70 1.89", "H -3.57 -2.19 2.18", "H -3.39 -0.48 1.79", "H -3.97 -0.66 4.14", "H -2.64 -1.77 4.48", "H -2.30 -0.09 4.04"], "nearest_atoms_of_the_slab": ["N 0.00 0.00 0.00", "Ta -1.48 -1.56 -0.57", "N -3.14 -0.02 -0.54", "N 0.06 -3.15 -0.36", "Ta -1.42 -4.79 -0.67", "N -3.09 -3.15 -0.52", "Ta -4.79 -1.66 -0.67", "N -3.14 -6.24 -0.52", "Ta 1.43 -1.46 -0.63", "N -0.01 -6.25 0.07", "Ta -1.42 1.46 -0.66", "N -6.19 -3.13 0.05", "Ta -4.78 1.61 -0.66", "Ta -4.78 -4.60 -0.66", "N -6.23 -0.03 -0.34", "Ta 1.43 -4.82 -0.64"]}}, "as_the_other_functionals_relaxed_it": {"rev-vdW-DF2": {"lattice_longer_by_percent": 0.4, "bond_from_its_N_to_Ta_ang": 2.37}, "vdW-DF2": {"lattice_longer_by_percent": 2.9, "bond_from_its_N_to_Ta_ang": 2.46, "note": "Relaxed again without the adsorbate, its slab ended 0.05 eV below its first form in this functional, and its energies count from that lower one."}}, "orbital_levels_from_the_vacuum_eV": {"about": "An empty level within 1.2 eV of the vacuum is left out.", "r²SCAN+rVV10": {"free_adsorbate": {"highest_filled": -5.28}}}, "runs_below": "They are those on the slab with its adsorbate, and any that ran out of memory. The references' had like inputs, and are left out with their warnings. The first steps were stopped after six on purpose, which the DFT code can call a failure.", "run_times": ["run in the DFT code that needed more memory, 15 runs: 122 to 675 s each on 8 vCPUs (AMD EPYC, Intel Xeon).", "relaxations with a learned potential, and not DFT (112 atoms): 31 s on one shared H100.", "search for poses with the learned potential PET-MAD-S 1.6.0 and D3 (112 atoms): 1,398 s on 16 vCPUs (AMD EPYC).", "r²SCAN+rVV10 first steps from several poses in the DFT code, 3 runs (112 atoms): 856 to 5,778 s each on 16 vCPUs (AMD EPYC, Intel Xeon).", "r²SCAN+rVV10 relaxation, 5 runs (112 atoms): 646 to 6,174 s each on 16 vCPUs (AMD EPYC, Intel Xeon).", "r²SCAN+rVV10 single point, 4 runs (112 atoms): 577 to 908 s each on 16 vCPUs (AMD EPYC, Intel Xeon).", "rev-vdW-DF2 relaxation (112 atoms): 2,211 s on 16 vCPUs (Intel Xeon).", "rev-vdW-DF2 single point (112 atoms): 404 s on 16 vCPUs (Intel Xeon).", "vdW-DF2 relaxation (112 atoms): 843 s on 16 vCPUs (AMD EPYC).", "vdW-DF2 single point (112 atoms): 151 s on 16 vCPUs (AMD EPYC)."]}